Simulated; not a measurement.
{"formula": "HfS2", "space_group": "P-3m1", "property": "lattice thermal conductivity", "of": {"temperature_K": 600}, "method": {"name": "the phonons' Boltzmann equation with three-phonon, four-phonon and isotope scattering, and wave-like tunnelling between branches, on forces from r²SCAN+rVV10", "program": "The DFT code, phono3py 4.13 and FourPhonon 1.3, with our own scripts for the force constants", "known_error": "In our test of r²SCAN+rVV10 near 300 K on 14 crystals of layers or chains, and none of molecules, it was typically a factor of 1.4 from the measured value, and mostly too high."}, "notes": ["The conductivity is a mean over directions, for the perfect lattice as it is at 0 K, whether or not that survives to this temperature.", "The force constants were fitted to the forces in 96 randomly displaced supercells, with Born charges found by perturbation theory with r²SCAN.", "Across weak bonds the value is the least sure: in three layered crystals, other random supercells moved it by 11 to 24%, and the ratio of the best direction to the worst by up to 37%.", "The strongest bonds set the cubic forces' share, which says little of a loosely held atom.", "The carriers' medians are weighted by the heat that each mode carries, and that of the free path needn't be the product of the other two. These medians follow whichever modes still carry the heat, so more scattering can raise them.", "The carriers' speed along a direction is only its part that way, and the figures that name no direction are of the mean.", "Branches are counted from the lowest at each wavevector.", "The phonons' mesh has 5,733 wavevectors, and a listed mode's share of the heat is that of all its equivalent wavevectors together. The modes nearest Γ also stand for the longer waves that the mesh misses, so their shares, and those of the lowest frequencies, depend on the mesh.", "Tunnelling between branches is in the conductivity, and is left out of the shares of the heat and of the medians. Tunnelling isn't calculated again for any figure in grains, with one isotope or without four-phonon scattering.", "The grains' walls are taken to scatter every phonon.", "Wavevectors q are in the reciprocal axes of the conventional cell.", "The values leave out spin–orbit coupling.", "The remaining notes are on the crystal's structure and ground state.", "A crystal with this formula and space group has been made, but this one began from another, predicted structure, and needn't have the same arrangement of atoms.", "The gap in r²SCAN+rVV10 is typically 20 to 30% too narrow, by our tests."], "caution": "Some of these results are doubtful; see the notes after them.", "structure": {"cell": {"a": 3.63, "c": 5.88}, "sites": [["Hf", "1a", 0, 0, 0], ["S", "2d", "1/3", "2/3", 0.2446]], "relaxed_in": "r²SCAN+rVV10", "starting_structure": "a guess, made by putting other elements into another crystal's structure, and relaxing or resizing it with learned potentials"}, "values": {"conductivity_W_per_m_K": 6.2, "conductivity_by_axis_W_per_m_K": {"a": 8.6, "b": 8.6, "c": 1.4}, "isotopically_pure_conductivity_W_per_m_K": 6.3, "conductivity_in_100_nm_grains_W_per_m_K": 3.9, "lattice_thermal_diffusivity_mm2_per_s": 3.5, "isochoric_heat_capacity_MJ_per_m3_K": 1.8, "heat_carriers": {"median_free_path_nm": 40, "median_speed_km_per_s": 3.1, "median_lifetime_ps": 12, "percent_of_heat_capacity_that_carries_half_the_heat": 1.6}, "heat_carriers_along_the_best_direction": {"median_speed_km_per_s": 2.6, "median_lifetime_ps": 11, "percent_of_heat_capacity_that_carries_half_the_heat": 0.9}, "heat_carriers_along_the_worst_direction": {"median_speed_km_per_s": 1.5, "median_lifetime_ps": 36, "percent_of_heat_capacity_that_carries_half_the_heat": 0.2}, "frequency_below_which_heat_is_carried_cm-1": {"50%": 45, "90%": 121}, "percent_of_heat_by_frequency_cm-1": {"0 to 20": 10, "20 to 40": 34, "40 to 60": 13, "60 to 80": 9, "80 to 100": 14, "100 to 120": 10, "120 to 140": 5, "140 to 160": 1, "over 160": 4}, "percent_of_heat_by_branch": {"1": 16, "2": 26, "3": 53, "4": 1, "5": 1, "6": 0, "7 to 9": 2}, "modes_that_carry_the_most_heat": [{"branch": 3, "at": "q = (1/21, 0, 0)", "equivalent_wavevectors": 6, "frequency_cm-1": 25, "speed_km_per_s": 4.9, "lifetime_ps": 99, "percent_of_heat": 5.0}, {"branch": 3, "at": "q = (1/21, 0, 1/13)", "equivalent_wavevectors": 6, "frequency_cm-1": 25, "speed_km_per_s": 4.8, "lifetime_ps": 110, "percent_of_heat": 4.5}, {"branch": 3, "at": "q = (0, 1/21, 1/13)", "equivalent_wavevectors": 6, "frequency_cm-1": 26, "speed_km_per_s": 4.8, "lifetime_ps": 75, "percent_of_heat": 3.0}, {"branch": 2, "at": "q = (1/21, 0, 0)", "equivalent_wavevectors": 6, "frequency_cm-1": 16, "speed_km_per_s": 3.1, "lifetime_ps": 130, "percent_of_heat": 2.6}, {"branch": 2, "at": "q = (0, 1/21, 1/13)", "equivalent_wavevectors": 6, "frequency_cm-1": 16, "speed_km_per_s": 2.9, "lifetime_ps": 150, "percent_of_heat": 2.2}, {"branch": 3, "at": "q = (1/21, 0, 2/13)", "equivalent_wavevectors": 6, "frequency_cm-1": 27, "speed_km_per_s": 4.1, "lifetime_ps": 85, "percent_of_heat": 2.0}, {"branch": 3, "at": "q = (0, 1/21, 2/13)", "equivalent_wavevectors": 6, "frequency_cm-1": 29, "speed_km_per_s": 4.3, "lifetime_ps": 51, "percent_of_heat": 1.3}, {"branch": 2, "at": "q = (1/21, 0, 1/13)", "equivalent_wavevectors": 6, "frequency_cm-1": 18, "speed_km_per_s": 2.9, "lifetime_ps": 81, "percent_of_heat": 1.2}], "heat_capacity_weighted_anharmonic_linewidth_percent_of_frequency": 6.0, "cubic_forces_at_classical_thermal_displacements_percent_of_harmonic": 24, "four_phonon_percent_of_heat_carrying_phonons_scattering": 11, "tunnelling_percent_of_conductivity": 2}, "ground_state": {"method": "r²SCAN+rVV10", "program": "dft", "energy_above_hull_meV_per_atom": 0, "magnetic_order": "none"}, "notes_on_the_results": {"notes": ["The conductivity would be 14% higher without four-phonon scattering, and 6% lower in the relaxation-time approximation.", "Our own correction for the longest sound waves, which phono3py's mesh samples poorly, gives 8% of the conductivity.", "At 600 K its phonons are strongly damped. Heat then also shifts their frequencies, which is left out, and can change the value by a third or more.", "A separate calculation of its harmonic spectrum, by frozen waves, found no imaginary mode at its own wavevectors.", "The remaining notes are on the crystal's structure and ground state.", "The crystal's relaxation began in space group P-3m1 with 9 atoms in the primitive cell, and ended within 0.03 Å of a smaller cell in that group.", "Only estimates put some other structures of this formula higher, so one may still be lower. They rest on stored DFT results in the DFT code's r²SCAN, shifted by a fit to the scale of the DFT code's r²SCAN+rVV10. Only the shift depends on structures that a learned potential relaxed."]}, "run_times": {"this_property": ["Drawing of randomly displaced supercells: 1 s on 4 vCPUs (Intel Xeon).", "r²SCAN+rVV10 single point, 46 runs: from 8 s (30 atoms, 10 k-points) to 21 s (30 atoms, 3×3×3 k-mesh) on 16 vCPUs (AMD EPYC), summing to 8.4 min.", "r²SCAN+rVV10 single point, 54 runs: from 12 s (21 atoms, 12 k-points) to 38 s (30 atoms, 2×2×2 k-mesh) on 4 vCPUs, summing to 16 min.", "r²SCAN DFPT permittivity and Born charges with their ground state (3 atoms, 288 k-points, 288-point k-mesh for the density and further k-points of its own for the field's response): 17 s on 4 vCPUs (AMD EPYC).", "phono3py and FourPhonon, phonon Boltzmann transport with three-phonon scattering and randomly sampled four-phonon processes, after a fit of force constants to given forces (3 atoms, 5,733 three-phonon q-points): 6.9 min on 16 vCPUs (AMD EPYC).", "Together these used 5.2 vCPU-hours."]}}